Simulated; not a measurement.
{"formula": "ZnRuO4", "space_group": "P2/c", "property": "band gap and magnetic moments under pressure", "method": {"name": "r²SCAN, from cells of slightly less and more volume with the shape and atoms relaxed, at 0 K", "program": "dft", "known_error": "In our tests of r²SCAN on nine mostly stiff crystals without moments, the gap's dE/d ln V was on average 1.0 eV from the measured one and its dE/dP 7 meV per GPa, though a soft crystal's error per GPa can be many times that, and those tests say nothing of a magnet's slopes."}, "notes": ["The remaining notes are on the crystal's structure and ground state.", "r²SCAN can choose the wrong magnetic order, or give one to a crystal that really has none."], "caution": "Some of these results are doubtful; see the notes after them.", "values": {"gap_slope_with_pressure_meV_per_GPa": -8.4, "gap_slope_with_log_volume_eV": 1.34, "least_direct_gap_slope_with_log_volume_eV": 0.72, "log_moment_slope_with_log_volume": 0.3, "hydrostatic_bulk_modulus_GPa": 159}, "structure": {"cell": {"a": 4.575, "b": 5.546, "c": 5.027, "beta": 92.31}, "sites": [["Zn", "2e", 0, 0.1709, 0.25], ["Ru", "2f", 0.5, 0.6625, 0.25], ["O", "4g", 0.2374, 0.1314, 0.6033], ["O", "4g", 0.2838, 0.3869, 0.0706]], "relaxed_in": "r²SCAN", "starting_structure": "a calculated one from the Open Quantum Materials Database"}, "ground_state": {"method": "r²SCAN", "program": "dft", "energy_above_hull_meV_per_atom": 45, "band_gap_eV": 0.08, "magnetic_order": "antiferromagnetic"}, "notes_on_the_results": {"notes": ["With 1% less and more volume (steps of 0.01 in ln V), and the shape and atoms relaxed, in the same magnetic order, the pressure changes by +1.63 and −1.55 GPa, which is a bulk modulus of 159 GPa. Each 1% of volume changes a by 0.47%, b by 0.32% and c by 0.22%, and the angles too.", "The r²SCAN gap changes by −13 meV when squeezed and by +14 meV when stretched, so dE/d ln V is 1.34 eV and dE/dP is −8.4 meV per GPa.", "The least direct gap changes by −6 meV when squeezed and by +8 meV when stretched, so its dE/d ln V is 0.72 eV and its dE/dP is −4.5 meV per GPa.", "The integral of the spin density's size, which is 0.29 μB per atom, changes by −0.31% when squeezed and by +0.29% when stretched, so d ln m/d ln V is 0.30.", "A slope of under 1 eV in the volume is within the method's error, so even its sign is unsure.", "The remaining notes are on the crystal's structure and ground state.", "In its magnetic order, a distortion strains the crystal by up to 0.2% and shifts atoms by up to 0.01 Å, which is averaged out in the structure that is given.", "Without a U, the gap in r²SCAN of a compound with moments on an open d shell can be several times too narrow.", "The ground state leaves out spin–orbit coupling, which is strong on Ru, and can change or remove the moments, and with them the order and any gap."]}, "run_times": {"this_property": ["r²SCAN relaxation in a fixed cell, 9 runs (24 atoms, 160 k-points, spin-polarised): from 33 s (1 step) to 79 s (7 steps) on 16 vCPUs (AMD EPYC), summing to 7.8 min.", "r²SCAN single point with band energies, 3 runs (24 atoms, 160 k-points, spin-polarised): from 48 s (bands at 251 k-points) to 57 s (bands at 259 k-points) on 16 vCPUs (AMD EPYC), summing to 2.7 min.", "Together these used 2.8 vCPU-hours."]}}